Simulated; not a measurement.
{"material": "amorphous SiO₂/largely crystalline HfO₂ with an oxide layer of 50% Be and 50% Ga", "family": "dipole layers between amorphous silica and largely crystalline hafnia", "design": {"dopant": "Be", "codopant": "Ga", "share": 50}, "added_cations_1e14_per_cm2": {"Be": 3.63, "Ga": 3.63}, "method": "Learned potentials made this structure. NEP89 quenched the two films, and PET-MAD relaxed them, and then, with every mass set to 25 u, melted the middle of the stack at 5000 K, held it at 3200 K for 4.5 ps, cooled it to 1400 K in 9 ps and then to 100 K, and relaxed it. r²SCAN at 500 eV (PAW, Γ point, dipole correction) then relaxed it for up to 12 steps, towards 0.12 eV/Å. Atoms tagged 0 stayed where the potentials put them, and those tagged 2 moved as one body. The undoped stacks' and crystalline oxides' values were calculated beforehand in the DFT code, with the same PAW files. A threshold shift is the vacuum step of a blank, which is the same stack with a layer of HfO₂, less this stack's.", "check_against_measurements": "This method missed its check: for six elements, differences between mean shifts were 0.32 V off, where 0.25 was allowed and predicting no change gives 0.44. That supports a large change's direction, and not its size. The other quantities are unchecked. No measured shift was compared for Be. No measured shift was compared for Ga.", "limits": "There is no silicon channel, gate metal or fixed charge, and the layer was put at the interface by hand. The potentials have no explicit long-range electrostatics. PET-MAD's energies favour large dipoles more than r²SCAN's do, so it probably exaggerates differences between layers. The slab's free faces can set its gap. The melt's height is fixed by an assumed volume for each oxide, which the added thickness mostly repeats.", "note": "This is one small glass. Its step scatters from glass to glass by 0.6 to 1.2 V, depending on the layer, so only the mean of many is a prediction. A state's shares are as the DFT code divides it among the atoms, and another division would give other shares.", "zero_of_the_shifts": "The blank only adds HfO₂ to HfO₂, which should shift nothing, yet its vacuum step lies 0.26 ± 0.05 V from that of the stack with no layer, for an unknown cause. So the zero of these shifts is unsure by about that much, and those from the blank were mostly more negative than the measured ones.", "threshold_shift_of_all_cells_V": {"mean": 0.03, "standard_error": 0.076, "cells": 126, "mean_from_the_stack_with_no_layer": 0.293}, "r2SCAN": {"vacuum_step_hafnia_less_silica_eV": -3.281, "slab_gap_eV": 2.717, "highest_filled_state_shares": {"O": 0.96, "Si": 0.03, "Hf": 0.0, "Be": 0.0, "Ga": 0.01}, "lowest_empty_state_shares": {"O": 0.39, "Si": 0.0, "Hf": 0.59, "Be": 0.0, "Ga": 0.02}, "threshold_shift_V": 1.761, "largest_force_left_eV_per_angstrom": 0.718, "dopants": {"Be": {"effective_coordination_number": 3.31, "oxygen_bond_angstrom": 1.597, "share_of_its_oxygens_on_Si": 0.54, "share_of_its_oxygens_on_Hf": 0.69}, "Ga": {"effective_coordination_number": 3.91, "oxygen_bond_angstrom": 1.853, "share_of_its_oxygens_on_Si": 0.6, "share_of_its_oxygens_on_Hf": 0.4}}, "Si_O_Si_bridges": 38, "oxygens_on_one_Si": 20, "O_O_bonds": 0}, "structure_from_the_learned_potentials": {"cell_angstrom": [10.5, 10.5, 28.0], "elements": "O Si O Si O O O Si O O Si Si O O Si Si O Si O Si O O O O O O Si O O Si Si O Si O O O O O O O O O Si O Si Si Si Si O O O O O O O O Si Si O O O O Si Si O O Si O O O O Si O O Hf O Hf O O O O O O O Hf Hf O Hf O O O O O O O O O O O Hf O Hf O O O Hf Hf O Hf O Hf O O O O Hf O O O O O Hf Hf Hf O Hf O Hf O O O O O Hf Hf O Hf Hf Hf O Hf O Hf O Be O O O Ga Be Ga O Ga O Be O Be O O Ga O O", "tags": "100110101110011100010110001110011100100000011001011110001000101100111110121121111111111222122111222222212111222122212121222111112221211222211122111111111111111111", "positions_angstrom": [[5.523, 1.835, 12.53], [8.084, 5.656, 6.529], [2.458, 1.23, 7.725], [10.055, 3.876, 14.504], [4.167, 6.028, 9.848], [4.621, 7.228, 5.434], [2.358, 3.08, 9.793], [8.967, 0.831, 7.113], [6.325, 5.741, 11.415], [6.056, 8.127, 10.339], [1.738, 2.097, 10.931], [7.81, 8.662, 6.73], [7.625, 8.585, 8.363], [8.405, 6.95, 10.555], [4.721, 5.5, 11.281], [6.715, 9.372, 9.526], [8.011, 5.58, 8.157], [2.859, 3.557, 5.696], [8.404, 7.239, 6.202], [6.989, 7.226, 11.302], [5.014, 1.647, 7.172], [9.594, 6.651, 14.792], [8.234, 2.606, 11.768], [6.356, 9.006, 6.098], [0.539, 3.223, 7.893], [4.599, 8.04, 7.897], [4.152, 2.648, 12.608], [9.34, 4.568, 10.337], [7.938, 9.289, 15.145], [5.016, 5.669, 5.848], [3.93, 6.607, 8.323], [7.314, 10.405, 10.62], [1.244, 7.39, 9.187], [4.156, 6.506, 12.456], [9.648, 1.973, 6.164], [4.716, 5.544, 7.426], [1.399, 0.75, 10.13], [10.43, 6.488, 8.881], [6.643, 5.344, 5.764], [5.637, 10.237, 8.687], [2.336, 6.854, 8.081], [2.965, 3.714, 7.307], [6.07, 1.26, 8.318], [4.273, 4.034, 11.742], [6.597, 9.133, 16.106], [10.417, 3.417, 6.375], [4.815, 8.59, 6.368], [10.174, 9.589, 12.398], [9.85, 0.458, 8.408], [9.92, 9.848, 10.848], [9.106, 10.425, 13.343], [0.382, 2.729, 11.507], [1.72, 7.22, 10.715], [3.967, 4.629, 5.101], [7.546, 1.38, 7.671], [0.984, 8.976, 8.973], [3.707, 2.601, 15.693], [3.644, 0.997, 6.583], [3.87, 9.921, 6.153], [9.304, 4.615, 6.144], [2.873, 1.829, 12.022], [1.226, 3.705, 5.392], [9.017, 5.891, 9.446], [9.489, 3.555, 11.596], [8.76, 9.914, 6.325], [3.258, 1.998, 5.336], [0.264, 10.28, 9.541], [4.944, 1.638, 15.812], [6.006, 2.214, 9.608], [9.8, 4.478, 13.004], [8.668, 4.274, 15.364], [2.073, 2.758, 8.26], [0.798, 4.54, 15.476], [3.195, 9.01, 21.077], [1.235, 3.616, 17.421], [8.462, 10.332, 18.976], [1.442, 7.896, 21.363], [1.535, 7.696, 19.216], [2.465, 1.983, 16.702], [6.952, 7.756, 16.979], [9.465, 8.153, 12.795], [7.327, 5.227, 17.397], [5.33, 8.909, 15.188], [8.501, 7.232, 19.247], [1.525, 9.02, 17.41], [3.277, 6.515, 18.701], [8.42, 2.391, 19.175], [10.193, 10.483, 22.466], [8.442, 4.08, 22.892], [4.941, 4.08, 22.899], [1.203, 6.724, 13.446], [8.444, 1.274, 22.841], [1.445, 9.334, 22.889], [3.301, 9.911, 17.657], [4.721, 2.147, 19.156], [2.666, 7.06, 16.885], [10.192, 9.01, 21.076], [8.441, 9.332, 22.892], [4.942, 6.523, 22.842], [3.194, 5.23, 22.468], [10.19, 1.233, 20.881], [3.195, 10.479, 22.468], [1.44, 6.524, 22.834], [10.144, 2.303, 17.176], [1.439, 1.276, 22.838], [6.921, 0.969, 18.853], [1.107, 6.75, 15.47], [1.511, 8.775, 15.347], [6.693, 10.481, 22.468], [3.195, 3.76, 21.077], [8.441, 2.645, 21.366], [10.277, 2.282, 14.495], [6.689, 3.761, 21.078], [3.194, 1.233, 20.886], [4.943, 9.331, 22.895], [2.958, 1.016, 18.672], [6.687, 6.484, 20.886], [7.91, 1.645, 15.906], [6.69, 9.012, 21.076], [1.426, 2.433, 19.136], [10.192, 6.482, 20.881], [8.441, 7.896, 21.365], [6.691, 5.229, 22.47], [10.121, 0.903, 18.714], [0.035, 7.387, 17.114], [9.442, 0.628, 15.247], [3.415, 8.582, 13.412], [10.345, 6.386, 18.8], [1.445, 4.082, 22.891], [3.194, 6.483, 20.884], [4.946, 1.274, 22.844], [9.892, 4.632, 17.991], [8.444, 6.521, 22.836], [7.781, 6.251, 15.631], [6.615, 6.663, 18.725], [10.194, 3.758, 21.076], [4.943, 7.893, 21.367], [1.444, 2.644, 21.364], [10.194, 5.23, 22.465], [4.988, 5.257, 18.777], [8.397, 3.407, 17.211], [1.286, 10.364, 19.056], [4.942, 2.643, 21.368], [6.691, 1.235, 20.884], [2.139, 9.236, 13.992], [6.518, 2.627, 17.544], [6.92, 8.068, 12.755], [1.77, 5.135, 18.632], [2.526, 7.409, 12.28], [8.137, 8.933, 13.518], [5.158, 7.72, 13.774], [3.553, 3.003, 14.141], [6.788, 1.639, 11.165], [4.95, 7.74, 19.21], [10.136, 6.906, 13.345], [10.407, 10.297, 16.877], [6.351, 1.428, 16.248], [1.174, 9.721, 12.905], [3.81, 3.972, 16.648], [5.022, 3.631, 17.99], [6.23, 6.327, 14.594], [6.415, 10.434, 17.121]]}, "structure_after_r2SCAN": {"cell_angstrom": [10.5, 10.5, 28.0], "elements": "O Si O Si O O O Si O O Si Si O O Si Si O Si O Si O O O O O O Si O O Si Si O Si O O O O O O O O O Si O Si Si Si Si O O O O O O O O Si Si O O O O Si Si O O Si O O O O Si O O Hf O Hf O O O O O O O Hf Hf O Hf O O O O O O O O O O O Hf O Hf O O O Hf Hf O Hf O Hf O O O O Hf O O O O O Hf Hf Hf O Hf O Hf O O O O O Hf Hf O Hf Hf Hf O Hf O Hf O Be O O O Ga Be Ga O Ga O Be O Be O O Ga O O", "tags": "100110101110011100010110001110011100100000011001011110001000101100111110121121111111111222122111222222212111222122212121222111112221211222211122111111111111111111", "positions_angstrom": [[5.538, 1.762, 12.523], [8.084, 5.656, 6.529], [2.458, 1.23, 7.725], [10.016, 3.723, 14.323], [4.093, 5.972, 9.844], [4.621, 7.228, 5.434], [2.345, 3.098, 9.794], [8.967, 0.831, 7.113], [6.275, 5.628, 11.316], [6.025, 8.032, 10.24], [1.753, 2.045, 10.876], [7.81, 8.662, 6.73], [7.625, 8.585, 8.363], [8.4, 6.835, 10.539], [4.676, 5.405, 11.236], [6.688, 9.33, 9.502], [8.011, 5.58, 8.157], [2.859, 3.557, 5.696], [8.404, 7.239, 6.202], [6.945, 7.103, 11.174], [5.014, 1.647, 7.172], [9.593, 6.342, 14.587], [8.246, 2.51, 11.666], [6.356, 9.006, 6.098], [0.539, 3.223, 7.893], [4.599, 8.04, 7.897], [4.145, 2.528, 12.57], [9.386, 4.463, 10.217], [7.766, 8.476, 15.044], [5.016, 5.669, 5.848], [3.93, 6.607, 8.323], [7.302, 10.3, 10.638], [1.234, 7.39, 9.15], [4.129, 6.475, 12.41], [9.648, 1.973, 6.164], [4.716, 5.544, 7.426], [1.455, 0.712, 10.058], [10.43, 6.488, 8.881], [6.643, 5.344, 5.764], [5.637, 10.237, 8.687], [2.336, 6.854, 8.081], [2.965, 3.714, 7.307], [6.07, 1.26, 8.318], [4.22, 3.978, 11.802], [6.444, 8.691, 15.977], [10.417, 3.417, 6.375], [4.815, 8.59, 6.368], [9.894, 9.597, 12.49], [9.85, 0.458, 8.408], [10.003, 9.91, 10.936], [8.658, 10.215, 13.373], [0.376, 2.6, 11.468], [1.663, 7.182, 10.673], [3.967, 4.629, 5.101], [7.546, 1.38, 7.671], [0.984, 8.976, 8.973], [3.581, 2.166, 15.572], [3.644, 0.997, 6.583], [3.87, 9.921, 6.153], [9.304, 4.615, 6.144], [2.902, 1.714, 11.928], [1.226, 3.705, 5.392], [9.045, 5.828, 9.408], [9.496, 3.451, 11.469], [8.76, 9.914, 6.325], [3.258, 1.998, 5.336], [0.268, 10.279, 9.539], [4.89, 1.302, 15.687], [5.995, 2.18, 9.631], [9.779, 4.376, 12.855], [8.638, 4.012, 15.197], [2.073, 2.758, 8.26], [0.781, 4.24, 15.343], [3.1, 8.478, 20.904], [1.206, 3.196, 17.239], [8.371, 9.895, 18.789], [1.348, 7.364, 21.19], [1.442, 7.21, 19.067], [2.33, 1.447, 16.454], [6.678, 7.381, 16.943], [9.448, 8.04, 12.728], [7.304, 4.864, 17.22], [5.149, 8.605, 15.059], [8.416, 6.744, 19.09], [1.409, 8.56, 17.314], [3.196, 6.019, 18.525], [8.363, 1.94, 18.976], [10.099, 9.951, 22.292], [8.347, 3.548, 22.719], [4.846, 3.548, 22.726], [1.182, 6.515, 13.288], [8.35, 0.743, 22.668], [1.35, 8.802, 22.716], [3.226, 9.418, 17.565], [4.669, 1.639, 18.984], [2.59, 6.566, 16.737], [10.098, 8.478, 20.903], [8.347, 8.8, 22.718], [4.848, 5.991, 22.669], [3.1, 4.698, 22.295], [10.095, 0.701, 20.708], [3.1, 9.948, 22.295], [1.345, 5.992, 22.661], [10.095, 1.87, 16.897], [1.344, 0.744, 22.665], [6.854, 0.561, 18.654], [1.068, 6.383, 15.283], [1.508, 8.392, 15.296], [6.598, 9.949, 22.295], [3.101, 3.228, 20.904], [8.346, 2.113, 21.193], [10.274, 2.139, 14.24], [6.594, 3.229, 20.905], [3.1, 0.702, 20.713], [4.849, 8.799, 22.722], [2.866, 0.534, 18.506], [6.593, 5.952, 20.713], [7.919, 1.27, 15.692], [6.596, 8.48, 20.903], [1.332, 1.964, 18.937], [10.098, 5.951, 20.708], [8.347, 7.364, 21.192], [6.597, 4.697, 22.297], [10.026, 0.47, 18.499], [-0.057, 6.933, 16.967], [9.654, 0.477, 15.044], [3.1, 8.704, 13.208], [10.268, 5.896, 18.625], [1.351, 3.55, 22.718], [3.099, 5.952, 20.711], [4.852, 0.742, 22.671], [9.852, 4.141, 17.817], [8.349, 5.99, 22.662], [7.757, 6.069, 15.502], [6.526, 6.179, 18.567], [10.099, 3.226, 20.903], [4.848, 7.361, 21.194], [1.35, 2.113, 21.191], [10.099, 4.698, 22.292], [4.912, 4.758, 18.606], [8.328, 3.033, 16.948], [1.186, 9.92, 18.912], [4.847, 2.111, 21.195], [6.597, 0.703, 20.711], [1.886, 9.184, 14.008], [6.466, 2.242, 17.353], [6.845, 7.88, 12.64], [1.668, 4.666, 18.523], [2.476, 7.346, 12.204], [8.006, 8.628, 13.465], [5.144, 7.475, 13.656], [3.495, 2.779, 14.101], [6.788, 1.535, 11.149], [4.823, 7.229, 19.089], [10.122, 6.74, 13.177], [10.339, 9.882, 16.728], [6.348, 1.06, 16.014], [0.597, 10.048, 13.546], [3.532, 3.472, 16.66], [4.94, 3.139, 17.828], [6.219, 6.058, 14.461], [6.39, 10.073, 16.872]]}, "run_times": ["melt and quench of 2 cells with the learned potential PET-MAD, 64 runs (162 atoms): 2,162 to 5,181 s each on 4 vCPUs (AMD EPYC, Intel Xeon).", "r²SCAN relaxation, 127 runs (162 atoms): 99 to 544 s each on 16 vCPUs (AMD EPYC, Intel Xeon).", "HSE06 single point, 4 runs (162 atoms): 390 to 727 s each on 16 vCPUs (AMD EPYC, Intel Xeon)."]}